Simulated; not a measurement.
{"formula": "LaAsTe", "space_group": "Pnma", "property": "phonon spectrum", "method": {"name": "harmonic phonons by finite displacements in r²SCAN+rVV10", "program": "The DFT code for the forces and phonopy 4.13 for the interpolation, with our own scripts for the force constants and sums", "known_error": "In our tests of r²SCAN on insulators without moments, the highest optical frequency at Γ, without any longitudinal shift, was typically 1.3% from the measured one (91 crystals) and the entropy at 298 K 1.2% (62), with nine in ten within about 6 and 4%, but one soft polar mode was 30% too low."}, "notes": ["The force constants are from frozen waves at 9 distinct wavevectors, on a superlattice that is at least 16 Å across.", "The sums over the modes are given whether or not the crystal survives to each temperature, and leave out anharmonicity and thermal expansion.", "An instability between the calculated wavevectors could be missed, as could a weak one to a uniform strain.", "The Debye temperature is that of a Debye spectrum with the same mean frequency, and can lie far from the usual one, which rests on the sound waves.", "The dispersion's lines are in the reciprocal axes of the conventional cell, and run from Γ up to the wave that doubles the primitive cell. A point with * is interpolated, which is least sure for the lowest branches, and can make a real mode imaginary. Without the LO–TO splitting, its longitudinal modes may be too low at ζ = 0, and any interpolated point is less sure.", "Wavevectors q are in the reciprocal axes of the conventional cell.", "The values leave out spin–orbit coupling."], "caution": "Some of these results are doubtful; see the notes after them.", "values": {"has_imaginary_modes": false, "highest_frequency_cm-1": 218, "optical_frequencies_at_gamma_cm-1": [59, 59, 62, 68, 74, 80, 94, 94, 96, 100, 100, 100, 104, 110, 110, 110, 116, 123, 135, 136, 138, 138, 142, 143, 143, 149, 151, 162, 164, 175, 178, 215, 218], "frequencies_at_zone_boundary_cm-1": {"q = (0, 0, 1/2)": [35, 35, 36, 36, 61, 61, 70, 70, 85, 85, 88, 88, 99, 99, 103, 103, 108, 108, 118, 118, 130, 130, 136, 136, 140, 140, 150, 150, 150, 150, 171, 171, 176, 176, 216, 216], "q = (1/2, 0, 0)": [43, 43, 55, 55, 58, 58, 72, 72, 76, 76, 82, 82, 88, 88, 102, 102, 117, 117, 126, 126, 130, 130, 136, 136, 144, 144, 149, 149, 152, 152, 161, 161, 178, 178, 216, 216], "q = (1/2, 0, 1/2)": [45, 45, 54, 54, 61, 61, 69, 69, 79, 79, 89, 89, 91, 91, 97, 97, 108, 108, 126, 126, 130, 130, 135, 135, 146, 146, 151, 151, 152, 152, 162, 162, 175, 175, 215, 215], "q = (0, 1/2, 1/2)": [66, 66, 78, 78, 81, 81, 88, 88, 94, 94, 102, 102, 111, 111, 112, 112, 118, 118, 120, 120, 130, 130, 143, 143, 145, 145, 146, 146, 158, 158, 159, 159, 162, 162, 167, 167], "q = (0, 1/2, 0)": [69, 69, 72, 72, 82, 82, 92, 92, 92, 92, 103, 103, 104, 104, 115, 115, 119, 119, 120, 120, 131, 131, 143, 143, 144, 144, 146, 146, 158, 158, 159, 159, 164, 164, 165, 165], "q = (1/2, 1/2, 1/2)": [72, 72, 72, 72, 90, 90, 90, 90, 96, 96, 96, 96, 107, 107, 107, 107, 120, 120, 120, 120, 136, 136, 136, 136, 148, 148, 148, 148, 159, 159, 159, 159, 165, 165, 165, 165], "q = (1/2, 1/2, 0)": [73, 73, 73, 73, 89, 89, 89, 89, 95, 95, 95, 95, 108, 108, 108, 108, 120, 120, 120, 120, 136, 136, 136, 136, 147, 147, 147, 147, 159, 159, 159, 159, 165, 165, 165, 165]}, "dispersion_cm-1": {"(ζ, 0, 0)": {"ζ = 0": [0, 0, 0, 59, 59, 62, 68, 74, 80, 94, 94, 96, 100, 100, 100, 104, 110, 110, 110, 116, 123, 135, 136, 138, 138, 142, 143, 143, 149, 151, 162, 164, 175, 178, 215, 218], "ζ = 1/4*": [23, 31, 42, 48, 62, 65, 65, 74, 78, 85, 86, 91, 92, 96, 98, 106, 112, 116, 118, 121, 128, 132, 136, 138, 141, 144, 145, 150, 150, 152, 159, 163, 176, 178, 215, 217], "ζ = 1/2": [43, 43, 55, 55, 58, 58, 72, 72, 76, 76, 82, 82, 88, 88, 102, 102, 117, 117, 126, 126, 130, 130, 136, 136, 144, 144, 149, 149, 152, 152, 161, 161, 178, 178, 216, 216]}, "(0, ζ, 0)": {"ζ = 0": [0, 0, 0, 59, 59, 62, 68, 74, 80, 94, 94, 96, 100, 100, 100, 104, 110, 110, 110, 116, 123, 135, 136, 138, 138, 142, 143, 143, 149, 151, 162, 164, 175, 178, 215, 218], "ζ = 1/4*": [44, 52, 66, 68, 75, 77, 79, 81, 85, 87, 92, 95, 97, 99, 104, 106, 109, 118, 124, 124, 131, 132, 134, 136, 136, 141, 142, 151, 152, 157, 164, 164, 170, 172, 191, 193], "ζ = 1/2": [69, 69, 72, 72, 82, 82, 92, 92, 92, 92, 103, 103, 104, 104, 115, 115, 119, 119, 120, 120, 131, 131, 143, 143, 144, 144, 146, 146, 158, 158, 159, 159, 164, 164, 165, 165]}, "(0, 0, ζ)": {"ζ = 0": [0, 0, 0, 59, 59, 62, 68, 74, 80, 94, 94, 96, 100, 100, 100, 104, 110, 110, 110, 116, 123, 135, 136, 138, 138, 142, 143, 143, 149, 151, 162, 164, 175, 178, 215, 218], "ζ = 1/4*": [18, 19, 32, 51, 51, 65, 69, 79, 85, 87, 91, 91, 99, 99, 101, 102, 109, 109, 117, 117, 125, 133, 135, 136, 138, 142, 148, 148, 149, 151, 165, 169, 176, 178, 215, 217], "ζ = 1/2": [35, 35, 36, 36, 61, 61, 70, 70, 85, 85, 88, 88, 99, 99, 103, 103, 108, 108, 118, 118, 130, 130, 136, 136, 140, 140, 150, 150, 150, 150, 171, 171, 176, 176, 216, 216]}}, "density_of_states": {"bin_width_cm-1": 20, "percent_of_modes": [0, 1, 5, 12, 17, 15, 16, 17, 12, 1, 2]}, "mean_frequency_cm-1": 118, "mean_frequency_by_element_cm-1": {"La": 114, "As": 138, "Te": 103}, "debye_temperature_of_the_mean_frequency_K": 227, "widest_gap_cm-1": 0, "zero_point_energy_meV_per_atom": 22.0, "vibrational_free_energy_meV_per_atom": {"50 K": 21, "100 K": 15, "200 K": -10, "298 K": -47, "600 K": -205, "1000 K": -474}, "vibrational_entropy_J_per_K_mol_atoms": {"50 K": 5.5, "100 K": 16.3, "200 K": 31.3, "298 K": 40.9, "600 K": 58.0, "1000 K": 70.7}, "isochoric_heat_capacity_J_per_K_mol_atoms": {"50 K": 10.9, "100 K": 19.5, "200 K": 23.4, "298 K": 24.2, "600 K": 24.8, "1000 K": 24.9}, "isochoric_specific_heat_at_298_K_J_per_g_K": 0.213, "mean_on_site_force_constant_N_per_m": {"La": 117, "As": 92, "Te": 86}, "rms_displacement_along_one_axis_at_298_K_Å": {"La": 0.082, "As": 0.091, "Te": 0.089}, "rms_displacement_along_one_axis_at_0_K_Å": {"La": 0.035, "As": 0.043, "Te": 0.038}, "rms_displacement_by_axis_at_298_K_Å": {"La": {"a": 0.08, "b": 0.078, "c": 0.089}, "As": {"a": 0.096, "b": 0.093, "c": 0.084}, "Te": {"a": 0.092, "b": 0.085, "c": 0.09}}}, "structure": {"cell": {"a": 7.902, "b": 4.179, "c": 10.343}, "sites": [["La", "4c", 0.2233, 0.25, 0.1559], ["As", "4c", 0.0879, 0.25, 0.4615], ["Te", "4c", 0.0919, 0.25, 0.8491]], "relaxed_in": "r²SCAN+rVV10", "starting_structure": "a measured one from the Crystallography Open Database"}, "ground_state": {"method": "r²SCAN+rVV10", "program": "dft", "energy_above_hull_meV_per_atom": 0, "magnetic_order": "none"}, "notes_on_the_results": {"notes": ["No Born charges could be had, so the LO–TO splitting is left out near Γ, and the top of each band of modes may be too low. So may the highest frequency, and any gap between the bands may be too wide or not be real.", "The zone's boundary is listed only where a wave doubles the cell. The softest mode there has 40% of its kinetic energy on La, 40% on Te and 19% on As, and moves the atoms mostly along a.", "The spectrum has no gap wider than 6 cm⁻¹.", "The remaining notes are on the crystal's structure and ground state.", "In r²SCAN+rVV10, a gap as narrow as this crystal's is often half the real one, or less."]}, "run_times": {"this_property": ["r²SCAN+rVV10 single point, 69 runs: from 31 s (12 atoms, 192 k-points) to 6.6 min (48 atoms, 48 k-points) on 16 vCPUs (Intel Xeon), summing to 2.6 h.", "phonopy, phonon spectrum and thermal properties from given force constants (12 atoms): 1 s on 4 vCPUs (AMD EPYC).", "phonopy, phonon density of states from given force constants (12 atoms): 1 s on 4 vCPUs (AMD EPYC).", "phonopy, phonon dispersion from given force constants (12 atoms): 1 s on 4 vCPUs (AMD EPYC).", "Together these used 41 vCPU-hours."]}}